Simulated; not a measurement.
{"formula": "Hf3SnO8", "space_group": "P2", "property": "point defect", "of": {"defect": "Al on Sn's site"}, "method": {"name": "HSE06 supercell at one k-point, with the atoms held where r²SCAN left them after a search in PBEsol, and corrected for its size", "program": "VASP 6.6.1, with our DFT code for the band gap and the permittivities, and pydefect 0.10.1 for the correction", "known_error": "Only two deep acceptors' levels were checked, which were 0.06 and 0.13 eV deeper than measured; it binds localised holes less deeply than our study in r²SCAN, by up to 2 eV in the widest gaps."}, "notes": ["Charges from +3 to −1 were calculated, in a supercell of 96 atoms whose images lie 11.3 Å apart. There, at one mean-value k-point, away from Γ, VASP relaxed 15 defect structures with PBEsol, and then, with r²SCAN, the best at each charge that the defect held. A relaxation stops, often at its first step in the second functional, once it is predicted to gain under 4 meV more in the first or 8 meV in the second, and that gain is counted. One that runs out of steps may have up to 50 meV left. The size correction (after Kumagai and Oba) uses a static permittivity of 17 to 21 by axis.", "This Al has no valence electron left to give once the defect's charge is −1, so at +1 the further holes are on the host's atoms. Only the nearest neighbours are listed, so longer bonds may be left out.", "The remaining notes are on the crystal's structure and ground state.", "The gap in r²SCAN is typically 20 to 30% too narrow, by our tests."], "caution": "Some of these results are doubtful; see the notes after them.", "structure": {"cell": {"a": 4.882, "b": 5.728, "c": 5.217, "beta": 90.51}, "sites": [["Hf", "1a", 0, 0, 0], ["Hf", "1b", 0, 0.6424, 0.5], ["Hf", "1c", 0.5, 0.4998, 0], ["Sn", "1d", 0.5, 0.1474, 0.5], ["O", "2e", 0.2208, 0.7115, 0.83], ["O", "2e", 0.231, 0.9239, 0.329], ["O", "2e", 0.2729, 0.4225, 0.3251], ["O", "2e", 0.2752, 0.2105, 0.8249]], "relaxed_in": "r²SCAN", "starting_structure": "a calculated one from the Materials Project"}, "values": {"host_band_gap_eV": 5.51, "stable_charges": null, "transition_levels": [{"charges": "+2/+1", "above_valence_band_eV": null, "below_conduction_band_eV": null}, {"charges": "+1/0", "above_valence_band_eV": null, "below_conduction_band_eV": null}, {"charges": "0/-1", "above_valence_band_eV": 1.1, "below_conduction_band_eV": 4.41}]}, "ground_state": {"method": "r²SCAN", "program": "our DFT code", "energy_above_hull_meV_per_atom": 34, "magnetic_order": "none"}, "notes_on_the_results": {"notes": ["VASP then ran HSE06 on five of the defect's structures and on the perfect cell, with the atoms held. Those are the states that were stable in r²SCAN or might become so, and the hybrid hasn't tested any other charge. The valence-band top is the perfect cell's highest level, moved by r²SCAN's step from its k-point to the true top, and the gap of 5.5 eV is HSE06's by our DFT code. These values leave out spin–orbit coupling, which hardly changes the ground state's gap.", "The study in r²SCAN has these doubts. The closed shell at a charge of +1 came out unstable beside a stable open one, from whose structure it wasn't started. So a lower form or spin of it may have been missed, and its energy and levels aren't settled. By this method a hole also traps itself in the perfect crystal, by 0.74 eV, so no more than the rest of its depth binds it to the defect. The hybrid ran only on its structures, so a level beside a charge of +1 isn't settled here either.", "As the Fermi level rises through the gap, the defect's charge seems to go from +2 to +1, then 0, then −1. (+2/+1) isn't settled, and came out 0.75 eV above the valence-band top and 4.76 eV below the conduction-band bottom. (+1/0) isn't settled, and came out 1.03 eV above the valence-band top and 4.48 eV below the conduction-band bottom. (0/−1) lies 1.10 eV above the valence-band top and 4.41 eV below the conduction-band bottom.", "Counting from the valence-band top, the study from r²SCAN's energies, in the same gap, has (+2/0) unsettled at 0.65 eV; (0/−1) at 1.45 eV. That study's energy at a charge of 0 isn't plain r²SCAN's, whose self-interaction tends to spread a carrier. The trapped hole's energy is taken from its orbital, as calculated in the same structure without that carrier. Not all of that study's levels are settled.", "At a charge of −1, it has 6 O at 1.95 to 2.04 Å, where Sn had 6 O at 2.03 to 2.13 Å. At a charge of 0, with one unpaired electron and 81% of the atoms' spin on one O, it has 6 O at 1.92 to 2.03 Å, where Sn had 6 O at 2.03 to 2.13 Å. At a charge of +1, it has 6 O at 1.82 to 2.23 Å, where Sn had 6 O at 2.03 to 2.13 Å, and lies 0.3 Å off the site, and one O atom has moved 1.1 Å off its site, and two O have formed a bond of 1.52 Å. At a charge of +2, with one unpaired electron and 60% of the atoms' spin on one O, it has 5 O at 1.77 to 2.01 Å, where Sn had 6 O at 2.03 to 2.13 Å (of which 1 O is now 2.45 Å away), and lies 0.5 Å off the site, and one O atom has moved 1.4 Å off its site, and two O have formed a bond of 1.45 Å.", "At a charge of +1, HSE06 leaves a force of 1.1 eV/Å, net of any in the perfect cell, on an atom, so that state might gain up to some tenths of an eV by relaxing. With self-interaction taken out, the study in r²SCAN traps a hole 1.45 eV from the valence-band top, at a charge of 0. Methods can differ by half an eV or more on such a carrier, even on one structure.", "HSE06 often makes so wide a gap too narrow, by a few tenths of an eV or, in the widest, by over 2 eV, so levels may lie further from one edge or both than is given, and one just inside the true gap may be missed."]}, "run_times": {"this_property": ["Our DFT code, r²SCAN single point (12 atoms, 72 k-points): 16 s on 4 vCPUs (Intel Xeon Platinum 8488C).", "Our DFT code, HSE06 single point with band energies (12 atoms, 36 k-points, bands at 2 k-points): 48 s on 16 vCPUs (AMD EPYC).", "Our DFT code, r²SCAN single point with band energies (12 atoms, 128 k-points, bands at 4 k-points): 18 s on 4 vCPUs (Intel Xeon 6975P-C).", "Our DFT code, r²SCAN DFPT Γ-point phonons, permittivity and Born charges with their ground state (12 atoms, 72 k-points, further k-points of its own for the field's response): 28 s on 16 vCPUs (AMD EPYC).", "pydefect, finite-size charge corrections, 27 runs: 2 to 3 s each on 4 vCPUs, summing to 56 s.", "Its runs, timed or not, include those on the perfect crystal, and the semilocal search for the defect's structures."]}}